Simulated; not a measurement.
{"formula": "HfCoIrZn", "space_group": "F-43m", "property": "orbital make-up of the electronic states", "method": {"name": "r²SCAN, with Löwdin's projections of the states", "program": "our DFT code", "known_error": "In our tests on 61 crystals, our DFT code and VASP agreed within 0.05 eV on a centre and 1 point on a share nine times in ten, but another choice of orbitals often changes a share by 10 to 60% of itself, and typically moves a centre by 0.1 eV, or by 0.3 for an early metal's d and 0.7 for a metal's p."}, "notes": ["Our DFT code projects the states on free atoms' orbitals, made orthogonal by Löwdin's method, and our own script averages over energy, so counts and shares are approximate.", "A shell's centre is the mean energy of the middle 80% of its filled states, over all its element's atoms, and its marks are the means around their 10% and 90% points. Its count includes its share of the bonds, so a formally empty shell has one too.", "In our tests against measurement (in arXiv:1505.05245 and arXiv:2007.11150), r²SCAN put the d states of Zn and Cd 1.6 to 3.2 eV too high.", "Energies are from the Fermi level, and states are counted down to −12 eV, or −17 for Hf 5d and Zn 3d. A shell may have gaps between its marks, so its centre is a mean and needn't be a level. Weight in a distant band can pull a mark far out, and the centre too.", "Densities of states are of both spins, and are converged to about 5%, except beside narrow peaks and in dips. Those at the Fermi level are averaged over about 0.1 eV, so beside a steep edge they take in its tail.", "The rest of the states lies in shells that aren't named, such as most elements' outer s, or in no orbital, as between the atoms. Most metals' empty p shells aren't projected on, so their neighbours' counts and shares take in part of that weight.", "These states are calculated without spin–orbit coupling, which would split Hf 5d and Ir 5d.", "The remaining notes are on the crystal's structure and ground state.", "r²SCAN puts the magnetic metals Cr, Fe and Co too low in energy beside many of their compounds, so one that has been made can seem unstable, most of all where that element is among its competing phases.", "r²SCAN can give a metal moments that are too large, or that the real one lacks, and can choose the wrong order."], "caution": "The crystal's structure or ground state is in some doubt; see the notes after the results.", "values": {"filled_shells": {"Hf 5d": {"electrons_per_atom": 3.3, "centre_eV": -2.87, "lower_mark_eV": -5.8, "upper_mark_eV": -0.6}, "Co 3d": {"electrons_per_atom": 7.9, "centre_eV": -1.73, "lower_mark_eV": -3.4, "upper_mark_eV": -0.7}, "Ir 5d": {"electrons_per_atom": 8.2, "centre_eV": -2.9, "lower_mark_eV": -4.9, "upper_mark_eV": -1.3}, "Zn 3d": {"electrons_per_atom": 9.9, "centre_eV": -6.98, "lower_mark_eV": -7.2, "upper_mark_eV": -6.3}}, "states_at_the_fermi_level_per_eV_per_atom": 0.32, "mean_states_per_eV_per_atom_in_ranges_from_the_fermi_level": {"−1.5 to 0 eV": 1.01, "−0.3 to 0 eV": 0.35, "0 to 0.3 eV": 0.28, "0 to 1.5 eV": 0.35}, "shares_at_the_fermi_level_percent": {"Co 3d": 27, "Hf 5d": 24, "Ir 5d": 16, "Zn 3d": 1, "the rest": 32}, "states_at_the_fermi_level_per_eV_per_atom_of_its_element": {"Hf 5d": 0.31, "Co 3d": 0.34, "Ir 5d": 0.21, "Zn 3d": 0.01}}, "structure": {"cell": {"a": 6.171}, "sites": [["Hf", "4a", 0, 0, 0], ["Co", "4c", 0.25, 0.25, 0.25], ["Ir", "4d", 0.75, 0.75, 0.75], ["Zn", "4b", 0.5, 0.5, 0.5]], "relaxed_in": "r²SCAN", "starting_structure": "a calculated one from the Open Quantum Materials Database"}, "ground_state": {"method": "r²SCAN", "program": "our DFT code", "energy_above_hull_meV_per_atom": 85, "magnetic_order": "antiferromagnetic"}, "notes_on_the_results": {"notes": ["Within 1.5 eV of the Fermi level the density of states, per eV and atom and averaged over about 0.1 eV, is highest (1.74) at −0.95 eV. Within 1.5 eV of the Fermi level it is lowest (0.23) at +0.30 eV.", "The remaining notes are on the crystal's structure and ground state.", "In its magnetic order, a distortion strains the crystal by up to 1.0%, which is averaged out in the structure that is given."]}, "run_times": {"this_property": ["Our DFT code, r²SCAN single point with density of states (16 atoms, 7×7×7 k-mesh, 12×12×12 k-mesh for the density of states, spin-polarised): 91 s on 16 vCPUs (AMD EPYC)."]}}